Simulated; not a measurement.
{"formula": "Dy2MoO6", "space_group": "C2/c", "property": "refractive index and optical absorption", "method": {"name": "r²SCAN by independent particles, moved to HSE06's gap, without excitons, local fields, phonons or spin–orbit coupling", "program": "our DFT code"}, "notes": ["The 4f electrons of Dy are held in the core, so every transition from or to them is missing, and the real crystal can absorb light below these onsets.", "The onsets share the error of HSE06's gap. In our tests on 25 oxides of early transition metals to which it gave 2 to 4 eV, HSE06 missed the measured gap, mostly an edge of absorption, by 0.4 eV on average, and was usually too wide.", "Coordinates of k are in the reciprocal axes of the conventional cell.", "The remaining notes are on the crystal's structure and ground state.", "Dy is calculated as trivalent, with its 4f electrons held in the core, so their moment and levels are left out. Its PAW file is pslibrary's, regenerated with an added f projector that was set by agreement with VASP.", "The gap in r²SCAN is usually too narrow, but the 4f levels that are left out, above all Pr's and Tb's, can really lie inside a wide gap, and make the real one narrower still."], "caution": "The crystal's structure or ground state is in some doubt; see the notes after the results.", "values": {"refractive_index_at_long_wavelengths": 2.14, "electronic_permittivity": 4.57, "refractive_index_at_589_nm": 2.2, "refractive_index_at_589_nm_by_polarisation": {"along b": 2.14, "at 3° from c": 2.21, "nearly perpendicular to the bc plane": 2.26}, "birefringence_at_long_wavelengths": 0.102, "birefringence_at_589_nm": 0.117, "abbe_number": 25, "onset_of_direct_absorption_at_1_per_μm_eV": 3.96, "onset_above_band_gap_eV": 0.61, "onset_of_direct_absorption_at_10_per_μm_eV": 4.32, "direct_absorption_at_589_nm_per_μm": 0, "efficiency_of_an_ideal_solar_cell_0.5_μm_thick_by_direct_absorption_percent": 0.3}, "structure": {"cell": {"a": 16.34, "b": 11.014, "c": 5.34, "beta": 108.3}, "sites": [["Dy", "4e", 0, 0.1078, 0.25], ["Dy", "4e", 0, 0.6355, 0.25], ["Dy", "8f", 0.168, 0.1165, 0.8791], ["Mo", "8f", 0.1545, 0.3591, 0.4383], ["O", "8f", 0.0725, 0.2357, 0.5832], ["O", "8f", 0.08, 0.4684, 0.4855], ["O", "8f", 0.0916, 0.0182, 0.0792], ["O", "8f", 0.1057, 0.2796, 0.1313], ["O", "8f", 0.2283, 0.2965, 0.7404], ["O", "8f", 0.2356, 0.4478, 0.3617]], "relaxed_in": "r²SCAN", "starting_structure": "a measured one from the Crystallography Open Database"}, "ground_state": {"method": "r²SCAN", "program": "our DFT code", "energy_above_hull_meV_per_atom": 0, "magnetic_order_without_4f_moments": "none"}, "notes_on_the_results": {"notes": ["Every transition is moved up by 1.03 eV, which makes the least direct gap 3.36 eV, as in HSE06. That is also its band gap, to within 0.02 eV.", "The transition across r²SCAN's least direct gap, at the zone-boundary point k = (1, 0, 0), is forbidden or nearly so: its Kane energy 2|p|²/m is under 0.01 eV. The first transition at that point whose mean Kane energy is 1 eV or more lies 1.92 eV higher.", "Direct absorption that is under 1 per μm, but can still matter in a thick piece, begins at the least direct gap of 3.36 eV.", "Some polarisation reaches 1 per μm at 3.92 eV, and at 4.00 eV all of them do, a spread of 0.08 eV. The first polarisation lies at 11° from c and the last nearly perpendicular to the bc plane, 70° apart. In between, the strongest absorption falls back to 1.2 per μm, at 3.98 eV.", "Up to 10 eV, the mean ε₂, smoothed by 0.1 eV, has peaks of 3.7 at 5.5 eV and 5.9 at 8.8 eV.", "The remaining notes are on the crystal's structure and ground state.", "Learned potentials relaxed some other structures of this formula and put them higher, and DFT didn't calculate them, so one may still be lower."], "on_the_method": {"known_error": "We have no test with 4f electrons held in the core, and in our tests on 54 other crystals with direct gaps over 1.2 eV, it missed the refractive index measured below the gap by 3% on average."}}, "run_times": {"this_property": ["Our DFT code, HSE06 single point with band energies (36 atoms, 24 k-points, bands at 3 k-points): 6.7 min on 16 vCPUs (AMD EPYC).", "Our DFT code, r²SCAN single point with independent-particle optics, 2 runs (36 atoms, 45 k-points): 28 s (1 k-point for the optics, 110 empty bands) and 11 min (161 empty bands, k·p interpolation between the k-points) on 16 vCPUs (AMD EPYC).", "Together these used 4.9 vCPU-hours."]}}